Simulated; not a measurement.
{"series": "Wet etching by H₂O₂, keeping its O–O bond, with 3 further water molecules: M(OH)₂(H₂O)–OM(OH)₂(H₂O)", "what_changes": "the element M", "about": "These values are gathered from the members' own records, and the series may have further members that aren't given here. A pair of members is compared in the methods that have both. The methods disagree on it if two put it in opposite orders, each by more than any stated margin, and it's otherwise too close to tell if one is within that margin. Signs are counted likewise. A percentage is null where the mean size is within the margin. Agreement between methods doesn't show that they're right.", "quantities": [{"quantity": "the free-energy barrier at 25 °C, in kJ/mol, as the largest rise from the separate reactants, their complex or an intermediate", "methods_and_checks": ["Each cluster is a free molecule, whose name gives the bond that breaks after a dash, or as atoms 1 and 2 of its SMILES, and one step's rate isn't a film's etch rate. The functionals' values are def2-TZVPD single points by PySCF 2.15.1, in SMD water unless another continuum is named, on B3LYP-D4's structures, which a learned potential proposed, and with B3LYP-D4's vibrations. Any CCSD(T) is Psi4 1.11's DLPNO, with MP2's correction to the basis limit and ωB97M-V's solvation. The separate reactants are the cluster alone, and the etchant with its waters, each at 1 mol/L but for water, which is pure. Every method's barrier is along the path whose top is the lowest found by ωB97M-V, though it may start from a minimum beside that path, and every method's highest free energy is on that same path, which needn't be the lowest by the other methods. These calculations missed their check against measurements. ωB97M-V's barriers are 13 kJ/mol (17%) off on average for molecules in water, and order 49 of 53 clearly different pairs rightly, but its differences are about as far off as the measured ones are large. Against films' etch rates it's 27 kJ/mol (30%) off for Si, Ge and their compounds, and 44 (54%) too low for metals' oxides. It orders only 24 of 35 clear pairs of films rightly, and wrongly makes nitride faster than silica in dilute HF, and Ge slower than Si in H₂O₂.", "A metal starts with at most four neighbours here, fewer than it has in many solids, and so may react far more easily than its film. Its levels include its uptake of water, which is taken to be fast, so they aren't like for like with a nonmetal's. It can take up only the case's own few waters, which it shares with any second metal, so it may still have too few."], "members": [{"member": "Al(OH)₂(H₂O)–OAl(OH)₂(H₂O)", "note": "Binding first. The cluster's form has OH(Al) and OH(Al)(Al) in place of the named form's O(Al)(Al) and OH₂(Al), since none was found that is clearly lower by ωB97M-V.", "ωB97M-V": 50.8, "PBE0-D3(BJ)": 50.5, "r²SCAN-D4": 43.8, "LC-ωPBE-D3(BJ)": 50.6, "CCSD(T)": 56.1, "ωB97M-V in C-PCM": 53.3}, {"member": "Ga(OH)₂(H₂O)–OGa(OH)₂(H₂O)", "note": "Binding first. The cluster's form has OH(Ga) and OH(Ga)(Ga) in place of the named form's O(Ga)(Ga) and OH₂(Ga), since none was found that is clearly lower by ωB97M-V.", "ωB97M-V": 34.3, "PBE0-D3(BJ)": 41.3, "r²SCAN-D4": 34.7, "LC-ωPBE-D3(BJ)": 40.6, "ωB97M-V in C-PCM": 31.7}, {"member": "In(OH)₂(H₂O)–OIn(OH)₂(H₂O)", "note": "Binding first. The cluster's form has OH(In) and OH(In)(In) in place of the named form's O(In)(In) and OH₂(In), since none was found that is clearly lower by ωB97M-V.", "ωB97M-V": 38.4, "PBE0-D3(BJ)": 35.5, "r²SCAN-D4": 37.0, "LC-ωPBE-D3(BJ)": 38.9, "ωB97M-V in C-PCM": 40.7}, {"member": "Sc(OH)₂(H₂O)–OSc(OH)₂(H₂O)", "note": "Binding first. The cluster's form has OH(Sc) and OH(Sc)(Sc) in place of the named form's O(Sc)(Sc) and OH₂(Sc), since none was found that is clearly lower by ωB97M-V.", "ωB97M-V": 49.5, "PBE0-D3(BJ)": 41.3, "r²SCAN-D4": 44.5, "LC-ωPBE-D3(BJ)": 47.4, "ωB97M-V in C-PCM": 42.4}, {"member": "Y(OH)₂(H₂O)–OY(OH)₂(H₂O)", "note": "Binding first. The cluster's form has OH(Y) and OH(Y)(Y) in place of the named form's O(Y)(Y) and OH₂(Y), since none was found that is clearly lower by ωB97M-V.", "ωB97M-V": 48.3, "PBE0-D3(BJ)": 39.6, "r²SCAN-D4": 42.8, "LC-ωPBE-D3(BJ)": 44.5, "ωB97M-V in C-PCM": 60.9}], "agreement": {"margin": 4.0, "all methods": {"on_each_member's_sign": {"agree": 5, "disagree": 0}, "on_each_pair's_order": {"agree": 3, "disagree": 2, "too_close_to_tell": 5}}, "PBE0-D3(BJ) against ωB97M-V": {"on_each_member's_sign": {"agree": 5, "disagree": 0}, "on_each_pair's_order": {"agree": 4, "disagree": 1, "too_close_to_tell": 5}, "mean_difference": -2.62, "mean_absolute_difference_as_percent_of_the_mean_size": 12.2, "mean_absolute_difference_in_changes_between_members_as_percent_of_their_mean_size": 89.1}, "r²SCAN-D4 against ωB97M-V": {"on_each_member's_sign": {"agree": 5, "disagree": 0}, "on_each_pair's_order": {"agree": 6, "disagree": 0, "too_close_to_tell": 4}, "mean_difference": -3.7, "mean_absolute_difference_as_percent_of_the_mean_size": 8.7, "mean_absolute_difference_in_changes_between_members_as_percent_of_their_mean_size": 42.9}, "LC-ωPBE-D3(BJ) against ωB97M-V": {"on_each_member's_sign": {"agree": 5, "disagree": 0}, "on_each_pair's_order": {"agree": 5, "disagree": 0, "too_close_to_tell": 5}, "mean_difference": 0.14, "mean_absolute_difference_as_percent_of_the_mean_size": 5.8, "mean_absolute_difference_in_changes_between_members_as_percent_of_their_mean_size": 51.7}, "ωB97M-V in C-PCM against ωB97M-V": {"on_each_member's_sign": {"agree": 5, "disagree": 0}, "on_each_pair's_order": {"agree": 6, "disagree": 0, "too_close_to_tell": 4}, "mean_difference": 1.54, "mean_absolute_difference_as_percent_of_the_mean_size": 12.2, "mean_absolute_difference_in_changes_between_members_as_percent_of_their_mean_size": 100.9}}}, {"quantity": "the path's highest free energy above the separate reactants at 25 °C, in kJ/mol", "methods_and_checks": ["Each cluster is a free molecule, whose name gives the bond that breaks after a dash, or as atoms 1 and 2 of its SMILES, and one step's rate isn't a film's etch rate. The functionals' values are def2-TZVPD single points by PySCF 2.15.1, in SMD water unless another continuum is named, on B3LYP-D4's structures, which a learned potential proposed, and with B3LYP-D4's vibrations. Any CCSD(T) is Psi4 1.11's DLPNO, with MP2's correction to the basis limit and ωB97M-V's solvation. The separate reactants are the cluster alone, and the etchant with its waters, each at 1 mol/L but for water, which is pure. Every method's barrier is along the path whose top is the lowest found by ωB97M-V, though it may start from a minimum beside that path, and every method's highest free energy is on that same path, which needn't be the lowest by the other methods. These calculations missed their check against measurements. ωB97M-V's barriers are 13 kJ/mol (17%) off on average for molecules in water, and order 49 of 53 clearly different pairs rightly, but its differences are about as far off as the measured ones are large. Against films' etch rates it's 27 kJ/mol (30%) off for Si, Ge and their compounds, and 44 (54%) too low for metals' oxides. It orders only 24 of 35 clear pairs of films rightly, and wrongly makes nitride faster than silica in dilute HF, and Ge slower than Si in H₂O₂.", "A metal starts with at most four neighbours here, fewer than it has in many solids, and so may react far more easily than its film. Its levels include its uptake of water, which is taken to be fast, so they aren't like for like with a nonmetal's. It can take up only the case's own few waters, which it shares with any second metal, so it may still have too few."], "members": [{"member": "Al(OH)₂(H₂O)–OAl(OH)₂(H₂O)", "ωB97M-V": 34.9, "PBE0-D3(BJ)": 36.6, "r²SCAN-D4": 20.3, "LC-ωPBE-D3(BJ)": 38.7, "CCSD(T)": 46.0, "ωB97M-V in C-PCM": 25.8}, {"member": "Ga(OH)₂(H₂O)–OGa(OH)₂(H₂O)", "ωB97M-V": 34.2, "PBE0-D3(BJ)": 31.0, "r²SCAN-D4": 20.3, "LC-ωPBE-D3(BJ)": 39.3, "ωB97M-V in C-PCM": 22.3}, {"member": "In(OH)₂(H₂O)–OIn(OH)₂(H₂O)", "ωB97M-V": -14.6, "PBE0-D3(BJ)": -5.1, "r²SCAN-D4": -32.8, "LC-ωPBE-D3(BJ)": -7.4, "ωB97M-V in C-PCM": -33.1}, {"member": "Sc(OH)₂(H₂O)–OSc(OH)₂(H₂O)", "ωB97M-V": -44.2, "PBE0-D3(BJ)": -32.7, "r²SCAN-D4": -58.8, "LC-ωPBE-D3(BJ)": -34.1, "ωB97M-V in C-PCM": -72.3}, {"member": "Y(OH)₂(H₂O)–OY(OH)₂(H₂O)", "ωB97M-V": -48.4, "PBE0-D3(BJ)": -32.9, "r²SCAN-D4": -57.2, "LC-ωPBE-D3(BJ)": -39.1, "ωB97M-V in C-PCM": -91.4}], "agreement": {"margin": 4.0, "all methods": {"on_each_member's_sign": {"agree": 5, "disagree": 0}, "on_each_pair's_order": {"agree": 8, "disagree": 0, "too_close_to_tell": 2}}, "PBE0-D3(BJ) against ωB97M-V": {"on_each_member's_sign": {"agree": 5, "disagree": 0}, "on_each_pair's_order": {"agree": 8, "disagree": 0, "too_close_to_tell": 2}, "mean_difference": 7.0, "mean_absolute_difference_as_percent_of_the_mean_size": 23.5, "mean_absolute_difference_in_changes_between_members_as_percent_of_their_mean_size": 19.3}, "r²SCAN-D4 against ωB97M-V": {"on_each_member's_sign": {"agree": 5, "disagree": 0}, "on_each_pair's_order": {"agree": 8, "disagree": 0, "too_close_to_tell": 2}, "mean_difference": -14.0, "mean_absolute_difference_as_percent_of_the_mean_size": 39.8, "mean_absolute_difference_in_changes_between_members_as_percent_of_their_mean_size": 8.0}, "LC-ωPBE-D3(BJ) against ωB97M-V": {"on_each_member's_sign": {"agree": 5, "disagree": 0}, "on_each_pair's_order": {"agree": 9, "disagree": 0, "too_close_to_tell": 1}, "mean_difference": 7.1, "mean_absolute_difference_as_percent_of_the_mean_size": 20.1, "mean_absolute_difference_in_changes_between_members_as_percent_of_their_mean_size": 6.9}, "ωB97M-V in C-PCM against ωB97M-V": {"on_each_member's_sign": {"agree": 5, "disagree": 0}, "on_each_pair's_order": {"agree": 9, "disagree": 0, "too_close_to_tell": 1}, "mean_difference": -22.1, "mean_absolute_difference_as_percent_of_the_mean_size": 62.7, "mean_absolute_difference_in_changes_between_members_as_percent_of_their_mean_size": 34.3}}}, {"quantity": "the free energy of the whole reaction with the neutral reagent, between separate molecules with no explicit water at 25 °C, in kJ/mol", "methods_and_checks": ["Each cluster is a free molecule, whose name gives the bond that breaks after a dash, or as atoms 1 and 2 of its SMILES, and one step's rate isn't a film's etch rate. The functionals' values are def2-TZVPD single points by PySCF 2.15.1, in SMD water unless another continuum is named, on B3LYP-D4's structures, which a learned potential proposed, and with B3LYP-D4's vibrations. Any CCSD(T) is Psi4 1.11's DLPNO, with MP2's correction to the basis limit and ωB97M-V's solvation. The separate reactants are the cluster alone, and the etchant with its waters, each at 1 mol/L but for water, which is pure.", "Against eight measured equilibria, ωB97M-V's net reactions are 28 kJ/mol (109%) too favourable for the four in which HF replaces a borate's OH, and 6 (47%) off on average for the rest."], "members": [{"member": "Al(OH)₂(H₂O)–OAl(OH)₂(H₂O)", "note": "The form of [OH][Al]([OH])(<-[OH2])[O][Al]([OH])([OH])<-[OH2] that is used has OH(Al) and OH(Al)(Al) in place of the named form's O(Al)(Al) and OH₂(Al), since none was found that is clearly lower by ωB97M-V.", "ωB97M-V": 50.1, "PBE0-D3(BJ)": 59.3, "r²SCAN-D4": 56.1, "LC-ωPBE-D3(BJ)": 57.1, "CCSD(T)": 48.1, "ωB97M-V in C-PCM": 62.5}, {"member": "Ga(OH)₂(H₂O)–OGa(OH)₂(H₂O)", "note": "The form of [OH][Ga]([OH])(<-[OH2])[O][Ga]([OH])([OH])<-[OH2] that is used has OH(Ga) and OH(Ga)(Ga) in place of the named form's O(Ga)(Ga) and OH₂(Ga), since none was found that is clearly lower by ωB97M-V.", "ωB97M-V": 47.5, "PBE0-D3(BJ)": 55.0, "r²SCAN-D4": 52.2, "LC-ωPBE-D3(BJ)": 53.4, "CCSD(T)": 43.2, "ωB97M-V in C-PCM": 57.2}, {"member": "In(OH)₂(H₂O)–OIn(OH)₂(H₂O)", "note": "The form of [OH][In]([OH])(<-[OH2])[O][In]([OH])([OH])<-[OH2] that is used has OH(In) and OH(In)(In) in place of the named form's O(In)(In) and OH₂(In), since none was found that is clearly lower by ωB97M-V.", "ωB97M-V": 43.7, "PBE0-D3(BJ)": 47.5, "r²SCAN-D4": 45.9, "LC-ωPBE-D3(BJ)": 47.7, "CCSD(T)": 43.4, "ωB97M-V in C-PCM": 53.2}, {"member": "Sc(OH)₂(H₂O)–OSc(OH)₂(H₂O)", "note": "The form of [OH][Sc]([OH])(<-[OH2])[O][Sc]([OH])([OH])<-[OH2] that is used has OH(Sc) and OH(Sc)(Sc) in place of the named form's O(Sc)(Sc) and OH₂(Sc), since none was found that is clearly lower by ωB97M-V.", "ωB97M-V": 21.9, "PBE0-D3(BJ)": 29.9, "r²SCAN-D4": 19.3, "LC-ωPBE-D3(BJ)": 30.0, "CCSD(T)": 21.9, "ωB97M-V in C-PCM": 26.6}, {"member": "Y(OH)₂(H₂O)–OY(OH)₂(H₂O)", "note": "The form of [OH][Y]([OH])(<-[OH2])[O][Y]([OH])([OH])<-[OH2] that is used has OH(Y) and OH(Y)(Y) in place of the named form's O(Y)(Y) and OH₂(Y), since none was found that is clearly lower by ωB97M-V.", "ωB97M-V": 26.4, "PBE0-D3(BJ)": 34.4, "r²SCAN-D4": 26.4, "LC-ωPBE-D3(BJ)": 34.1, "CCSD(T)": 22.8, "ωB97M-V in C-PCM": 32.7}], "agreement": {"margin": 4.0, "all methods": {"on_each_member's_sign": {"agree": 5, "disagree": 0}, "on_each_pair's_order": {"agree": 7, "disagree": 0, "too_close_to_tell": 3}}, "PBE0-D3(BJ) against ωB97M-V": {"on_each_member's_sign": {"agree": 5, "disagree": 0}, "on_each_pair's_order": {"agree": 8, "disagree": 0, "too_close_to_tell": 2}, "mean_difference": 7.3, "mean_absolute_difference_as_percent_of_the_mean_size": 19.3, "mean_absolute_difference_in_changes_between_members_as_percent_of_their_mean_size": 14.6}, "r²SCAN-D4 against ωB97M-V": {"on_each_member's_sign": {"agree": 5, "disagree": 0}, "on_each_pair's_order": {"agree": 8, "disagree": 0, "too_close_to_tell": 2}, "mean_difference": 2.06, "mean_absolute_difference_as_percent_of_the_mean_size": 8.2, "mean_absolute_difference_in_changes_between_members_as_percent_of_their_mean_size": 28.3}, "LC-ωPBE-D3(BJ) against ωB97M-V": {"on_each_member's_sign": {"agree": 5, "disagree": 0}, "on_each_pair's_order": {"agree": 8, "disagree": 0, "too_close_to_tell": 2}, "mean_difference": 6.54, "mean_absolute_difference_as_percent_of_the_mean_size": 17.2, "mean_absolute_difference_in_changes_between_members_as_percent_of_their_mean_size": 12.9}, "CCSD(T) against ωB97M-V": {"on_each_member's_sign": {"agree": 5, "disagree": 0}, "on_each_pair's_order": {"agree": 7, "disagree": 0, "too_close_to_tell": 3}, "mean_difference": -2.04, "mean_absolute_difference_as_percent_of_the_mean_size": 5.4, "mean_absolute_difference_in_changes_between_members_as_percent_of_their_mean_size": 15.4}, "ωB97M-V in C-PCM against ωB97M-V": {"on_each_member's_sign": {"agree": 5, "disagree": 0}, "on_each_pair's_order": {"agree": 8, "disagree": 0, "too_close_to_tell": 2}, "mean_difference": 8.52, "mean_absolute_difference_as_percent_of_the_mean_size": 22.5, "mean_absolute_difference_in_changes_between_members_as_percent_of_their_mean_size": 24.3}}}]}